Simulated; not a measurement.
{"formula": "CdGaPS", "space_group": "R3m", "property": "self-trapping of a carrier as a small polaron", "of": {"carrier": "electron"}, "method": {"name": "r²SCAN supercell at one k-point, searched from several distortions in PBEsol, with the carrier's self-interaction avoided by taking its energy from an orbital of the distorted, neutral cell and its forces from a run with a twentieth of it", "program": "VASP 6.6.1, with our DFT code for the permittivities", "known_error": "In 34 cases in oxides and halides, of which only three were free holes, it agreed with measurement on whether a carrier traps itself."}, "notes": ["A starting distortion around a single atom was calculated for Ga, and for no other element.", "The remaining notes are on the crystal's structure and ground state.", "The gap in r²SCAN is typically 20 to 30% too narrow, by our tests."], "values": {"trapping_energy_eV": 0.0}, "structure": {"cell": {"a": 3.949, "c": 19.997}, "sites": [["Cd", "3a", 0, 0, 0], ["Ga", "3a", 0, 0, 0.4949], ["P", "3a", 0, 0, 0.1261], ["S", "3a", 0, 0, 0.6112]], "relaxed_in": "r²SCAN", "starting_structure": "a calculated one, made by putting other elements into a structure from the Materials Project or the Crystallography Open Database and relaxing it with the learned potential PET-OMat"}, "ground_state": {"method": "r²SCAN", "program": "our DFT code", "energy_above_hull_meV_per_atom": 39, "magnetic_order": "none"}, "notes_on_the_results": {"notes": ["The supercell has 48 atoms, and its images lie 10.6 Å apart. In that cell, at one mean-value k-point, away from Γ, VASP relaxed two starting distortions with PBEsol, in which none bound the electron, and then the likeliest of them with r²SCAN. In r²SCAN, at that k-point, the undistorted cell's lowest empty orbital is 29% on P, 24% on S, 24% on Cd and 23% on Ga, counting only what lies within spheres about the atoms, which would miss much of it if it is s-like.", "No self-trapped electron was found. From the likeliest starting structure it spread too far to count as localised in both functionals, even when the forces that it exerts on the atoms were artificially increased. So the trapping energy is given as 0. A large polaron, wider than the cell, isn't ruled out."]}, "run_times": {"this_property": ["Our DFT code, r²SCAN single point (4 atoms, 108 k-points): 5 s on 4 vCPUs (AMD EPYC).", "Our DFT code, r²SCAN DFPT Γ-point phonons, permittivity and Born charges with their ground state (4 atoms, 196 k-points, 784-point k-mesh for the density and further k-points of its own for the field's response): 95 s on 4 vCPUs (AMD EPYC)."]}}